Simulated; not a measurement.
{"formula": "NiScF5", "space_group": "C2/c", "property": "lattice thermal conductivity", "of": {"temperature_K": 300}, "method": {"name": "the phonons' Boltzmann equation with three-phonon, four-phonon and isotope scattering but none by spins, and wave-like tunnelling between branches, on forces from r²SCAN+U", "program": "The DFT code, phono3py 4.13 and FourPhonon 1.3, with our own scripts for the force constants", "known_error": "In our test of r²SCAN near 300 K on 7 crystals with such strongly damped phonons, it was typically a factor of 1.4 from the measured value, and mostly too low. None of those was a metal or a magnet, or held hydrogen."}, "notes": ["The crystal is taken as perfectly ordered, and any mixing of its elements on one kind of site, as in a solid solution, would usually lower the conductivity, and greatly if their masses differ widely.", "The conductivity is a mean over directions, for the perfect lattice as it is at 0 K, whether or not that survives to this temperature.", "The force constants were fitted to the forces in 100 randomly displaced supercells, with Born charges found by perturbation theory with PBEsol+U, on the crystal as relaxed in that, with a U of 6.2 eV on Ni.", "The forces are those of the antiferromagnetic state that was calculated, at 0 K. Heat that the spins carry is left out, and so is their scattering of phonons. That scattering would lower the lattice's part, above all where the spins are disordered. In our test at 300 K, MnF₂, MnO and MnTe, and NiO and Fe₂O₃ with a U, came out at 0.7 to 1.4 times their measured conductivities, but Cr₂O₃ at 3.4 times.", "The strongest bonds set the cubic forces' share, which says little of a loosely held atom.", "The carriers' medians are weighted by the heat that each mode carries, and that of the free path needn't be the product of the other two. These medians follow whichever modes still carry the heat, so more scattering can raise them.", "The carriers' speed along a direction is only its part that way, and the figures that name no direction are of the mean.", "Branches are counted from the lowest at each wavevector.", "The phonons' mesh has 630 wavevectors, and a listed mode's share of the heat is that of all its equivalent wavevectors together. The modes nearest Γ also stand for the longer waves that the mesh misses, so their shares, and those of the lowest frequencies, depend on the mesh. The four-phonon rates are sampled at random, so the lifetime and share of a mode that is scattered mostly that way can be far off.", "Tunnelling between branches is in the conductivity, and is left out of the shares of the heat and of the medians.", "An element's sites are numbered in the order in which the structure lists them.", "The heat capacity and the diffusivity too are the vibrations' alone.", "Wavevectors q are in the reciprocal axes of the conventional cell.", "The remaining notes are on the crystal's structure and ground state.", "In our tests on five chlorides and bromides, the gap in r²SCAN with a U was up to 1.5 eV too narrow. We have tested no fluoride, whose gap may be several eV too narrow.", "r²SCAN+U can choose the wrong magnetic order, or give one to a crystal that really has none."], "caution": "Some of these results are doubtful; see the notes after them.", "values": {"conductivity_W_per_m_K": 3.8, "conductivity_by_axis_W_per_m_K": {"a": 5.3, "b": 2.9, "c": 2.8}, "principal_conductivities_W_per_m_K": [2.8, 2.9, 5.8], "isotopically_pure_conductivity_W_per_m_K": 3.8, "conductivity_in_100_nm_grains_W_per_m_K": 3.4, "conductivity_by_axis_within_one_100_nm_grain_W_per_m_K": {"a": 4.6, "b": 2.5, "c": 2.6}, "frequency_below_which_heat_is_carried_in_100_nm_grains_cm-1": {"50%": 93, "90%": 319}, "percent_of_heat_by_the_lowest_three_branches_in_100_nm_grains": 50, "lattice_thermal_diffusivity_mm2_per_s": 1.4, "isochoric_heat_capacity_MJ_per_m3_K": 2.71, "heat_carriers": {"median_free_path_nm": 6.8, "median_speed_km_per_s": 3.2, "median_lifetime_ps": 1.9, "percent_of_heat_capacity_that_carries_half_the_heat": 1.7}, "heat_carriers_along_the_best_direction": {"median_speed_km_per_s": 3.3, "median_lifetime_ps": 2.0, "percent_of_heat_capacity_that_carries_half_the_heat": 0.87}, "heat_carriers_along_the_worst_direction": {"median_speed_km_per_s": 2.0, "median_lifetime_ps": 1.4, "percent_of_heat_capacity_that_carries_half_the_heat": 1.7}, "frequency_below_which_heat_is_carried_cm-1": {"50%": 83, "90%": 295}, "percent_of_heat_by_frequency_cm-1": {"0 to 50": 28, "50 to 100": 33, "100 to 150": 13, "150 to 200": 7, "200 to 250": 6, "250 to 300": 3, "300 to 350": 4, "350 to 400": 1, "over 400": 4}, "percent_of_heat_by_branch": {"1": 21, "2": 23, "3": 13, "4": 4, "5": 6, "6": 2, "7 to 42": 31}, "modes_that_carry_the_most_heat": [{"branch": 2, "at": "q = (0, 1/9, 1/7)", "equivalent_wavevectors": 4, "frequency_cm-1": 35, "speed_km_per_s": 6.8, "lifetime_ps": 9.2, "percent_of_heat": 3.2}, {"branch": 2, "at": "q = (0, 0, 1/7)", "equivalent_wavevectors": 2, "frequency_cm-1": 32, "speed_km_per_s": 7.2, "lifetime_ps": 12, "percent_of_heat": 3.0}, {"branch": 2, "at": "q = (1/5, 1/9, 0)", "equivalent_wavevectors": 4, "frequency_cm-1": 46, "speed_km_per_s": 5.9, "lifetime_ps": 7.3, "percent_of_heat": 2.1}, {"branch": 2, "at": "q = (1/5, 1/9, −1/7)", "equivalent_wavevectors": 4, "frequency_cm-1": 51, "speed_km_per_s": 6.4, "lifetime_ps": 5.5, "percent_of_heat": 1.9}, {"branch": 3, "at": "q = (0, 1/9, 0)", "equivalent_wavevectors": 2, "frequency_cm-1": 42, "speed_km_per_s": 7.1, "lifetime_ps": 10, "percent_of_heat": 1.8}, {"branch": 1, "at": "q = (1/5, 0, 0)", "equivalent_wavevectors": 2, "frequency_cm-1": 21, "speed_km_per_s": 2.4, "lifetime_ps": 53, "percent_of_heat": 1.6}, {"branch": 1, "at": "q = (1/5, 1/9, −2/7)", "equivalent_wavevectors": 4, "frequency_cm-1": 41, "speed_km_per_s": 4.7, "lifetime_ps": 11, "percent_of_heat": 1.5}, {"branch": 1, "at": "q = (0, 1/9, 0)", "equivalent_wavevectors": 2, "frequency_cm-1": 15, "speed_km_per_s": 2.6, "lifetime_ps": 59, "percent_of_heat": 1.4}], "heat_capacity_weighted_anharmonic_linewidth_percent_of_frequency": 4.6, "cubic_forces_at_classical_thermal_displacements_percent_of_harmonic": 19, "four_phonon_percent_of_heat_carrying_phonons_scattering": 17, "tunnelling_percent_of_conductivity": 22}, "structure": {"cell": {"a": 8.583, "b": 6.365, "c": 7.179, "beta": 114.25}, "sites": [["Ni", "4a", 0, 0, 0], ["Sc", "4e", 0, 0.4524, 0.25], ["F", "4e", 0, 0.1243, 0.25], ["F", "8f", 0.0123, 0.3158, 0.9576], ["F", "8f", 0.2501, 0.4647, 0.3671]], "relaxed_in": "r²SCAN+U (U = 2.4 eV on Ni)", "starting_structure": "a calculated one from the Alexandria database"}, "ground_state": {"method": "r²SCAN+U", "program": "dft", "energy_above_hull_meV_per_atom": 44, "magnetic_order": "antiferromagnetic"}, "notes_on_the_results": {"notes": ["The direction of the lowest principal value lies along c.", "The conductivity would be 19% higher without four-phonon scattering, and 1% lower in the relaxation-time approximation.", "Our own correction for the longest sound waves, which phono3py's mesh samples poorly, gives 8% of the conductivity.", "The grains' walls are taken to scatter every phonon. The conductivity in grains includes 0.85 W/(m K) of tunnelling, which was calculated again with the walls' scattering added to the modes' widths. The values by axis within one grain include tunnelling.", "Tunnelling isn't calculated again for the mean values without four-phonon scattering and with one isotope of each element, but is held at 0.85 W/(m K).", "By the fitted force constants, the lowest optical mode at Γ is 56 cm⁻¹, with 100% of its kinetic energy on F (55% on F3 and 34% on F2); and the lowest mode of the waves that double the cell, at q = (1/2, 1/2, 0), is 40 cm⁻¹, with 100% of its kinetic energy on F (53% on F3 and 26% on F1). A mode can be low because its atoms are heavy, so these shares needn't show which atom is held most loosely.", "At 300 K its phonons are strongly damped. Heat then also shifts their frequencies, which is left out, and can change the value by a third or more.", "A separate calculation of its harmonic spectrum, by frozen waves, found no imaginary mode at its own wavevectors."]}, "run_times": {"this_property": ["Drawing of randomly displaced supercells: 2 s on 4 vCPUs (AMD EPYC).", "r²SCAN+U single point, 100 runs (spin-polarised): from 10 s (56 atoms, 4 k-points) to 91 s (70 atoms, 2×2×2 k-mesh) on 16 vCPUs, summing to 55 min.", "r²SCAN+U single point, 4 runs (42 atoms, 4 k-points, spin-polarised): 28 to 32 s each on 4 vCPUs (Intel Xeon), summing to 2.0 min.", "PBEsol+U single point (14 atoms, 60 k-points, spin-polarised): 18 s on 4 vCPUs (Intel Xeon).", "PBEsol+U single point (14 atoms, 245 k-points, spin-polarised): 18 s on 16 vCPUs (Intel Xeon).", "PBEsol+U relaxation (14 atoms, 60 k-points, spin-polarised, 5 steps): 12 s on 16 vCPUs (Intel Xeon).", "PBEsol+U single point with band energies, 2 runs (14 atoms, 245 k-points, spin-polarised): 10 s (bands at 69 k-points) and 38 s (bands at 186 k-points) on 16 vCPUs.", "PBEsol+U DFPT permittivity and Born charges with their ground state (14 atoms, 60 k-points, further k-points of its own for the field's response, spin-polarised): 73 s on 16 vCPUs (Intel Xeon).", "phono3py and FourPhonon, phonon Boltzmann transport with three-phonon scattering and randomly sampled four-phonon processes, after a fit of force constants to given forces (14 atoms, 630 three-phonon q-points): 8.0 min on 16 vCPUs (AMD EPYC).", "Together these used 18 vCPU-hours."]}}